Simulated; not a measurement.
{"formula": "HfZrCoIr", "space_group": "F-43m", "property": "Bader charges", "method": {"name": "r²SCAN, with Bader's analysis of the density", "program": "our DFT code", "known_error": "In our tests on over 100 crystals, our DFT code's and VASP's mean charges of an element differed by 0.01 e in the median, and by about 0.3 e at most, in perchlorates, where our DFT code's match a calculation with all the electrons."}, "notes": ["A Bader charge is not an oxidation state: in a salt it's usually smaller, and in an alloy it also counts how the atoms share the space.", "Our own script averages the atoms' charges, and gives any maximum of the density on a bond between two like atoms of a non-metal or metalloid to those atoms.", "Electrons between the atoms, as in an electride, count as an atom's unless the density has a maximum there.", "The values leave out spin–orbit coupling.", "The remaining notes are on the crystal's structure and ground state.", "r²SCAN puts the magnetic metals Cr, Fe and Co too low in energy beside many of their compounds, so one that has been made can seem unstable, most of all where that element is among its competing phases.", "r²SCAN can give a metal moments that are too large, or that the real one lacks, and can choose the wrong order."], "caution": "The crystal's structure or ground state is in some doubt; see the notes after the results.", "values": {"mean_charges_e": {"Hf": 1.59, "Zr": 1.6, "Co": -0.75, "Ir": -2.44}, "mean_basin_volumes_Å3": {"Hf": 13.4, "Zr": 13.1, "Co": 16.1, "Ir": 25.7}}, "structure": {"cell": {"a": 6.49}, "sites": [["Hf", "4a", 0, 0, 0], ["Zr", "4b", 0.5, 0.5, 0.5], ["Co", "4c", 0.25, 0.25, 0.25], ["Ir", "4d", 0.75, 0.75, 0.75]], "relaxed_in": "r²SCAN", "starting_structure": "a calculated one from the Alexandria database"}, "ground_state": {"method": "r²SCAN", "program": "our DFT code", "energy_above_hull_meV_per_atom": 7, "magnetic_order": "ferromagnetic", "kind_of_order_is_decided_in_this_method": false}, "notes_on_the_results": {"notes": ["The remaining notes are on the crystal's structure and ground state.", "The magnetic order is undecided, since the lowest states are too close to rank with confidence."]}, "run_times": {"this_property": ["Our DFT code, r²SCAN single point with Bader charges (4 atoms, 3,456 k-points, spin-polarised): 68 s on 4 vCPUs (AMD EPYC)."]}}